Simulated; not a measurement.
{"formula": "NaLuP2S6", "space_group": "P-1", "property": "orbital make-up of the electronic states", "method": {"name": "r²SCAN, with Löwdin's projections of the states", "program": "our DFT code", "known_error": "In our tests on 61 crystals, our DFT code and VASP agreed within 0.05 eV on a centre and 1 point on a share nine times in ten, but another choice of orbitals often changes a share by 10 to 60% of itself, and typically moves a centre by 0.1 eV, or by 0.3 for an early metal's d and 0.7 for a metal's p."}, "notes": ["Our DFT code projects the states on free atoms' orbitals, made orthogonal by Löwdin's method, and our own script averages over energy, so counts and shares are approximate.", "A shell's centre is the mean energy of the middle 80% of its filled states, over all its element's atoms, and its marks are the means around their 10% and 90% points. Its count includes its share of the bonds, so a formally empty shell has one too.", "Energies are from the valence-band top, and states are counted down to −12 eV, or −17 for Lu 5d, P 3p and S 3p. A shell may have gaps between its marks, so its centre is a mean and needn't be a level. Weight in a distant band can pull a mark far out, and the centre too.", "The shares of the highest filled and the lowest empty state are means over any states that are degenerate with them. Those within 0.3 eV can differ, since a flatter band nearby can outweigh that state.", "The rest of the states lies in shells that aren't named, such as most elements' outer s, or in no orbital, as between the atoms. Most metals' empty p shells aren't projected on, so their neighbours' counts and shares take in part of that weight.", "The d shell of Lu is wide enough to take in part of the neighbours' states, so its weight in the filled states can be too high.", "r²SCAN puts Lu's filled 4f levels too high, so their centre is too shallow.", "These states are calculated without spin–orbit coupling, which would split Lu 4f.", "The remaining notes are on the crystal's structure and ground state.", "The gap in r²SCAN is typically 20 to 30% too narrow, by our tests."], "structure": {"cell": {"a": 6.839, "b": 7.043, "c": 9.269, "alpha": 86.8, "beta": 87.64, "gamma": 88.15}, "sites": [["Na", "2i", 0.031, 0.1074, 0.228], ["Lu", "2i", 0.4644, 0.6165, 0.2387], ["P", "2i", 0.1537, 0.5358, 0.5217], ["P", "2i", 0.4335, 0.8924, 0.9354], ["S", "2i", 0.1634, 0.5259, 0.7405], ["S", "2i", 0.1996, 0.7968, 0.0565], ["S", "2i", 0.2048, 0.7919, 0.4236], ["S", "2i", 0.3302, 0.3339, 0.4325], ["S", "2i", 0.355, 0.3199, 0.0581], ["S", "2i", 0.3758, 0.0244, 0.7437]], "relaxed_in": "r²SCAN", "starting_structure": "a measured one from the Crystallography Open Database"}, "values": {"filled_shells": {"Lu 5d": {"electrons_per_atom": 1.8, "centre_eV": null, "lower_mark_eV": null, "upper_mark_eV": -0.9}, "Lu 4f": {"electrons_per_atom": 14.0, "centre_eV": -4.19, "lower_mark_eV": -4.3, "upper_mark_eV": -4.1}, "P 3p": {"electrons_per_atom": 2.9, "centre_eV": null, "lower_mark_eV": null, "upper_mark_eV": -2.8}, "S 3p": {"electrons_per_atom": 4.6, "centre_eV": -2.27, "lower_mark_eV": -5.6, "upper_mark_eV": -0.6}}, "shares_within_0.3_eV_of_the_valence_band_top_percent": {"S 3p": 92, "P 3p": 2, "Lu 5d": 2, "the rest": 4}, "shares_within_0.3_eV_of_the_conduction_band_bottom_percent": {"Lu 5d": 31, "S 3p": 25, "P 3p": 15, "the rest": 29}, "shares_of_the_highest_filled_state_percent": {"S 3p": 89, "Lu 5d": 3, "P 3p": 2, "the rest": 5}, "shares_of_the_lowest_empty_state_percent": {"Lu 5d": 28, "S 3p": 26, "P 3p": 17, "the rest": 28}}, "ground_state": {"method": "r²SCAN", "program": "our DFT code", "energy_above_hull_meV_per_atom": 0, "magnetic_order": "none"}, "notes_on_the_results": {"notes": ["Part of Lu 5d lies far down, among the s bands, which pull its lower mark down to −13.0 eV, and can pull its centre too, which comes out at −3.81 eV, so neither is given as a value.", "Part of P 3p lies far down, among the s bands, which pull its lower mark down to −12.9 eV, and can pull its centre too, which comes out at −7.11 eV, so neither is given as a value."]}, "run_times": {"this_property": ["Our DFT code, r²SCAN single point with density of states (20 atoms, 48 k-points, 384-point k-mesh for the density of states): 90 s on 16 vCPUs (AMD EPYC)."]}}